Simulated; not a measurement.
{"formula": "MgNiCo2O6", "space_group": "P-1", "property": "orbital make-up of the electronic states", "method": {"name": "r²SCAN+U (U = 2.4 eV on Ni and 2.3 eV on Co), with Löwdin's projections of the states", "program": "our DFT code", "known_error": "In our tests on eleven compounds of Cr to Ni, VASP's U, which acts on other orbitals than our DFT code's, gave the d states 1 to 9 points more of the valence edge, in one made the lowest empty state another band's, and moved the d states' centre up by up to 0.4 eV and the anion's p down by up to 0.6 in the five where those were compared, while another choice of orbitals often changes a share by 10 to 60% of itself."}, "notes": ["Our DFT code projects the states on free atoms' orbitals, made orthogonal by Löwdin's method, and our own script averages over energy, so counts and shares are approximate.", "A shell's centre is the mean energy of the middle 80% of its filled states, over all its element's atoms, and its marks are the means around their 10% and 90% points. Its count includes its share of the bonds, so a formally empty shell has one too.", "What a shell has below the lowest energy that is counted, as in the 2s bands of N, O and F, is left out, so its count can be short.", "Energies are from the valence-band top, and states are counted down to −12 eV. A shell may have gaps between its marks, so its centre is a mean and needn't be a level. Weight in a distant band can pull a mark far out, and the centre too.", "The U lowers the filled states of the shell that it acts on and raises the empty ones, so these figures depend on its size.", "The shares of the highest filled and the lowest empty state are means over any states that are degenerate with them. Those within 0.3 eV can differ, since a flatter band nearby can outweigh that state.", "The rest of the states lies in shells that aren't named, such as most elements' outer s, or in no orbital, as between the atoms. Most metals' empty p shells aren't projected on, so their neighbours' counts and shares take in part of that weight.", "The remaining notes are on the crystal's structure and ground state.", "The crystal's structure is within 0.1 Å of space group C2/m.", "In our tests on oxides, the gap in r²SCAN with a U missed measured ones by 0.5 eV on average, and was about as often too wide as too narrow.", "r²SCAN+U can choose the wrong magnetic order, or give one to a crystal that really has none.", "With a U, an order of the d orbitals can distort a crystal far more than it really does."], "caution": "The crystal's structure or ground state is in some doubt; see the notes after the results.", "structure": {"cell": {"a": 2.852, "b": 5.914, "c": 6.335, "alpha": 103.28, "beta": 102.42, "gamma": 90.19}, "sites": [["Mg", "1a", 0, 0, 0], ["Ni", "1c", 0, 0.5, 0], ["Co", "2i", 0.32, 0.176, 0.6522], ["O", "2i", 0.1498, 0.6241, 0.3345], ["O", "2i", 0.1789, 0.0417, 0.3454], ["O", "2i", 0.4898, 0.2389, 0.9643]], "relaxed_in": "r²SCAN+U (U = 2.4 eV on Ni and 2.3 eV on Co)", "starting_structure": "a calculated one from the Materials Project"}, "values": {"filled_shells": {"Ni 3d": {"electrons_per_atom": 8.2, "centre_eV": -2.71, "lower_mark_eV": -5.4, "upper_mark_eV": -1.0}, "Co 3d": {"electrons_per_atom": 6.9, "centre_eV": -3.74, "lower_mark_eV": -6.3, "upper_mark_eV": -1.2}, "O 2p": {"electrons_per_atom": 5.0, "centre_eV": -3.42, "lower_mark_eV": -6.1, "upper_mark_eV": -1.0}}, "shares_within_0.3_eV_of_the_valence_band_top_percent": {"O 2p": 63, "Ni 3d": 22, "Co 3d": 13, "the rest": 2}, "shares_within_0.3_eV_of_the_conduction_band_bottom_percent": {"Co 3d": 73, "O 2p": 24, "Ni 3d": 1, "the rest": 2}, "shares_of_the_highest_filled_state_percent": {"O 2p": 66, "Ni 3d": 20, "Co 3d": 12, "the rest": 2}, "shares_of_the_lowest_empty_state_percent": {"Co 3d": 76, "O 2p": 22, "the rest": 2}}, "ground_state": {"method": "r²SCAN+U", "program": "our DFT code", "energy_above_hull_meV_per_atom": 133, "magnetic_order": "antiferromagnetic"}, "notes_on_the_results": {"notes": ["The remaining notes are on the crystal's structure and ground state.", "The crystal's relaxation began in space group C2/m with 10 atoms in the primitive cell, and didn't keep that symmetry.", "Another structure of this formula, one from the Materials Project in space group Cm, lies 8 meV per atom below the crystal.", "The electrons with a U may settle in several states, and this is the lowest that a search found in this cell."]}, "run_times": {"this_property": ["Our DFT code, r²SCAN+U single point with density of states (20 atoms, 100 k-points, 990-point k-mesh for the density of states, spin-polarised): 3.1 min on 16 vCPUs (AMD EPYC)."]}}